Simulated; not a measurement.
{"reaction": "[MoO₃(OH)]⁻ + C₂H₅NO₂ ⇌ [MoO₃(C₂H₄NO₂)]⁻ + H₂O", "what": "Exchange of hydroxide, oxide or water for C₂H₅NO₂, to give Mo(VI) with 1 × acetohydroxamate, at a net charge of −1", "ligand": {"name": "acetohydroxamate", "as_a_neutral_molecule": "C₂H₅NO₂", "SMILES_without_its_movable_protons,_and_with_its_donors_numbered": "CC(=[O:1])[N-:3][O-:2]"}, "about": "An equilibrium in water at 25 °C and infinite dilution, of the sort that decides what wet etches, cleans and polishes dissolve and keep in solution. A complex here has one central atom, and is given in its lowest form found, with whatever number of bound waters that has. Ions and ligands are crossed to fill series, so many of these species would really precipitate, polymerise or react further, or form too slowly to be seen, and none of that is considered.", "series": ["Exchange of hydroxide, oxide or water for C₂H₅NO₂, to give M(VI) with 1 × acetohydroxamate, at a net charge of −1", "Exchange of hydroxide, oxide or water for L, with a charge of 0, to give Mo(VI) with 1 × L, at a net charge of −1", "Exchange of hydroxide, oxide or water for C₂H₅NO₂, to give Mo(VI) with n × acetohydroxamate, at a net charge of −1", "Exchange of hydroxide, oxide or water for C₂H₅NO₂, to give Mo(VI) with 1 × acetohydroxamate, at a net charge of q"], "method": {"solvent": "There are two models of the water, both inside a continuum. The fuller one gives each solute 12 explicit outer waters, beyond any that are bound to its centre. The other has no outer waters. The continuum has no hydrogen bonds, and hydrates small or highly charged ions too weakly, so without outer waters a reaction that neutralises charge is often too favourable by many powers of ten.", "structures": "The learned potential OrbMol-v2, with a cheap continuum and corrections from DFT, searched the number of bound waters, the donors, the protons' places, the shape and the conformation. The lowest forms were then relaxed in B3LYP-D4 by PySCF, in C-PCM water with SMD's radii, with def2-SVP on H to F, def2-TZVP on heavier atoms (less the main groups' f functions), and diffuse functions on N, chalcogens and halogens. They were ranked by their free energy in ωB97M-V, the main method, less 8 kJ/mol for each bound water, which is our estimate of its gain from outer waters. The lowest was given outer waters, as were any close second and any likely form with one or two more bound waters, which may last only among outer ones. The lowest of those was then taken, by that method and the potential's vibrations, or by DFT's own where those were in doubt. It's used in every method. The model with no outer waters uses the form from which that cluster was begun, which needn't be its own lowest. Except under its clusters, a species is described below as it is with no outer waters.", "outer_waters": "The learned potential searched about 250 arrangements of the outer waters on that form, and B3LYP-D4 relaxed the whole of the likeliest cluster in which the solute keeps its protons and ligands. Its vibrations are from one-sided differences of DFT's forces, less the potential's estimate of their anharmonic error. A solute X has the chemical potential of X(H₂O)₁₂, less that of (H₂O)₁₂ at a twelfth of the liquid's concentration. One minimum so stands for the liquid's many arrangements. Bound waters may come off as it relaxes, which leaves more than 12 outer ones, and those further ones are subtracted at water's own chemical potential. The solute's conformation isn't searched again among the waters, so it may keep an inner hydrogen bond that they would really open. A free ligand, or an ion with only water's ligands, usually has the mean of two or three independent searches. Any CCSD(T) value with outer waters is ωB97M-V's, plus what CCSD(T) changes in the reaction without them, in which each proton is for this counted as H₃O⁺ less H₂O. There is none if a species has another form among the waters.", "free_energies": "All methods share the terms for nuclear motion: a rigid rotor with B3LYP-D4's unscaled harmonic vibrations, from differences of its forces, with Grimme's free-rotor entropy for modes under about 100 cm⁻¹. Small imaginary wavenumbers, which waters' nearly free turns often give, count as real. The terms include the spin's multiplicity and the symmetry number, which for a complex and its clusters is that of its donors on the nearest ideal polyhedron, halved if it's chiral and its ligand isn't. A linear complex has the whole molecule's, if that is larger. Other forms, conformers and orbital degeneracy aren't counted. Solutes are at 1 mol/L, and water is the pure liquid.", "stand_ins": "So it searched again, with a closed-shell element standing in for the centre, for the forms and outer waters of [MoO₃(OH)]⁻, and for the forms and outer waters of [MoO₃(C₂H₄NO₂)]⁻. DFT relaxed both results with the real element, and the second was taken if it was clearly lower or a new form.", "energies": "Final energies are single points by PySCF, in the def2-TZVPD basis with density fitting, in SMD's continuum of water at 25 °C, with SMD18's radii for Br and I and at least 2 Å for each metal. Elements past Kr have def2's scalar-relativistic core potentials, and there is no other relativity, no spin–orbit coupling and no counterpoise correction. The second continuum is C-PCM, with 1.2 times the van der Waals radii (1.32 Å for H, and at least 2.4 Å for metals) and no surface tensions. The values in a vacuum are on the same structures. There most ions with two or more negative charges don't bind their last electrons, which only the basis holds in. CCSD(T) is a composite estimate of its basis limit in a vacuum, with ωB97M-V's solvation energy added: Hartree–Fock in quadruple zeta, MP2's correlation extrapolated from triple and quadruple zeta (both by PySCF), and Psi4's DLPNO-CCSD(T) less its local MP2 in triple zeta, with its normal cut-offs, but for a tight one on pairs and looser ones on triples. The bases are jun-cc-pV(n+d)Z for H, B to F and Al to Cl, cc-pwCVnZ for the d block, and aug-cc-pwCVnZ less its highest diffuse shell for the heavier p block, with core potentials from Cu on. The d block's outer cores and the heavier p block's d shells are correlated, and other cores are frozen. On 14 small reactions of ours, the local approximation was 0.014 eV (0.6% of their mean size) from canonical CCSD(T) on average, and at most 0.04 eV (3%), and bound every complex a little too weakly. The local approximation can err more for a metal's oxo ions than for other species. On seven such reactions it was within 0.04 eV of canonical CCSD(T) for four, and off by 1.0, 2.2 and 2.3 powers of ten for the rest, the last being for HMnO₄'s pKa with no outer waters, which it puts at −2.0 against the canonical −4.3 (about 50% off).", "water": "With outer waters, a water molecule's chemical potential is the step from (H₂O)₁₂ to (H₂O)₁₃, by the means of about 16 searches of each. Without them, it's that of one molecule in the continuum, at 55.34 mol/L.", "properties": "Charges, spins and Wiberg's bond orders are of ωB97M-V's orbitals in SMD, in intrinsic atomic orbitals that are built on the free atoms' Hartree–Fock orbitals. The frontier levels are that calculation's too, where the lowest empty one is often a diffuse state, and the dipole is about the centre of mass.", "tests": "Of 464 species that were searched again with twice the starts, 13 came out over 14 kJ/mol lower with outer waters, which is 2.5 powers of ten in a constant, and 13 as much higher. The largest fall was 25 kJ/mol. Of 925 searches of outer waters on ions that had several, 1 ended over 25 kJ/mol above their middle one, or the lower of two. Such a stray is left out, but wouldn't be noticed in a complex with a ligand, which nearly always has only one. In 189 reactions with no outer waters, ωB97M-V/def2-QZVPPD was 2.9 kJ/mol from the main method on average (4.2% of their free energies' mean size). In 189 reactions with no outer waters, ωB97M-V by Psi4 was 0.9 kJ/mol from the main method on average (1.3% of their free energies' mean size).", "runs": "The runs below include those on rival forms, whose warnings needn't apply to the forms that are used."}, "results": [{"model": "with 12 outer waters", "equation": "[MoO₃(OH)]⁻ + C₂H₅NO₂ ⇌ [MoO₃(C₂H₄NO₂)]⁻ + H₂O", "known_error": "We found too few measured constants of this sort to check it. As a rough guide, this is the check of our binding constants. Against 553 binding constants that were measured, or follow from measured constants, ωB97M-V's values with 12 outer waters were 2.5 powers of ten off on average (50% of their mean size), with a mean error of +1.8.", "scatter": "Independent searches of one solute's outer waters scatter by about 6 kJ/mol, which here is a standard deviation of about 1.3 in the value.", "log₁₀ K of exchange": {"ωB97M-V": 3.2, "PBE0-D3(BJ)": 1.4, "r²SCAN-D4": 2.5}}, {"model": "with no outer waters", "equation": "[MoO₃(OH)]⁻ + C₂H₅NO₂ ⇌ [MoO₃(C₂H₄NO₂)]⁻ + H₂O", "known_error": "We found too few measured constants of this sort to check it. As a rough guide, this is the check of our binding constants. Against 553 binding constants that were measured, or follow from measured constants, ωB97M-V's values with no outer waters were 9.3 powers of ten off on average (185% of their mean size), with a mean error of +9.3.", "log₁₀ K of exchange": {"ωB97M-V": 2.1, "PBE0-D3(BJ)": 2.0, "r²SCAN-D4": 3.1, "LC-ωPBE-D3(BJ)": 2.1}, "in_another_continuum": {"ωB97M-V in C-PCM": 1.9}}], "free_energy's_parts_kJ_per_mol": {"ωB97M-V energy in a vacuum": 13.8, "ωB97M-V SMD solvation": -48.3, "B3LYP-D4 nuclear motion, with spin and symmetry": 22.7, "total with no outer waters": -11.8, "ωB97M-V change to the model with outer waters": -6.5, "total with 12 outer waters": -18.3}, "species": [{"species": "[MoO₃(OH)]⁻", "spin": "singlet", "coordination_number": 4, "shape": "tetrahedral", "bonds_to_the_centre": [{"donor": "O", "B3LYP-D4_lengths_Å": [1.736, 1.738, 1.738], "ωB97M-V_bond_orders": [1.5, 1.48, 1.48]}, {"donor": "OH", "B3LYP-D4_lengths_Å": [1.916], "ωB97M-V_bond_orders": [0.71]}], "ωB97M-V_charges_e": {"Mo": 1.88, "O, on average": -0.81, "OH": -0.45}, "most_positive_proton": {"on": "O", "ωB97M-V_charge_e": 0.415, "B3LYP-D4_bond_length_Å": 0.972}, "ωB97M-V_levels_eV": {"highest filled": -10.364, "lowest empty": 0.836}, "ωB97M-V_dipole_D": 4.85, "ωB97M-V_SMD_solvation_energy_kJ_per_mol": -283.3, "CCSD_T1_diagnostic": 0.0261, "B3LYP-D4_zero_point_energy_kJ_per_mol": 55.8, "symmetry_number": 3, "searched": {"relaxations by the learned potential": 528, "constitutions ranked by DFT": 25, "forms that DFT began to relax": 13}, "its_clusters_with_outer_waters": [{"hydrogen_bonds_given_to_the_outer_waters": 1, "hydrogen_bonds_taken_from_them": 7, "ωB97M-V_charge_on_them_e": -0.24, "B3LYP-D4_bonds_to_the_centre_Å": {"O": [1.742, 1.743, 1.754], "OH": [1.863]}, "ωB97M-V_chemical_potential_less_that_with_no_outer_waters_kJ_per_mol": 3.2}, {"hydrogen_bonds_given_to_the_outer_waters": 1, "hydrogen_bonds_taken_from_them": 6, "ωB97M-V_charge_on_them_e": -0.2, "B3LYP-D4_bonds_to_the_centre_Å": {"O": [1.74, 1.747, 1.747], "OH": [1.873]}, "ωB97M-V_chemical_potential_less_that_with_no_outer_waters_kJ_per_mol": 5.3}, {"hydrogen_bonds_given_to_the_outer_waters": 1, "hydrogen_bonds_taken_from_them": 6, "ωB97M-V_charge_on_them_e": -0.19, "B3LYP-D4_bonds_to_the_centre_Å": {"O": [1.739, 1.747, 1.748], "OH": [1.872]}, "ωB97M-V_chemical_potential_less_that_with_no_outer_waters_kJ_per_mol": 5.3}]}, {"species": "C₂H₅NO₂", "spin": "singlet", "the_ligands'_movable_protons_are_on": {"amide N": 1, "O on N": 1}, "most_positive_proton": {"on": "O", "ωB97M-V_charge_e": 0.414, "B3LYP-D4_bond_length_Å": 0.982}, "ωB97M-V_most_negative_donor's_charge_e": -0.68, "ωB97M-V_levels_eV": {"highest filled": -9.437, "lowest empty": 1.103}, "ωB97M-V_dipole_D": 4.94, "ωB97M-V_SMD_solvation_energy_kJ_per_mol": -39.8, "CCSD_T1_diagnostic": 0.0153, "B3LYP-D4_zero_point_energy_kJ_per_mol": 201.1, "symmetry_number": 1, "searched": {"relaxations by the learned potential": 132, "constitutions ranked by DFT": 3, "forms that DFT began to relax": 4}, "its_clusters_with_outer_waters": [{"hydrogen_bonds_given_to_the_outer_waters": 2, "hydrogen_bonds_taken_from_them": 3, "ωB97M-V_charge_on_them_e": -0.04, "ωB97M-V_chemical_potential_less_that_with_no_outer_waters_kJ_per_mol": 6.0}, {"hydrogen_bonds_given_to_the_outer_waters": 2, "hydrogen_bonds_taken_from_them": 3, "ωB97M-V_charge_on_them_e": 0.0, "ωB97M-V_chemical_potential_less_that_with_no_outer_waters_kJ_per_mol": 9.5}, {"hydrogen_bonds_given_to_the_outer_waters": 2, "hydrogen_bonds_taken_from_them": 3, "ωB97M-V_charge_on_them_e": -0.02, "ωB97M-V_chemical_potential_less_that_with_no_outer_waters_kJ_per_mol": 3.8}]}, {"species": "[MoO₃(C₂H₄NO₂)]⁻", "spin": "singlet", "coordination_number": 5, "shape": "distorted trigonal bipyramidal", "opposite_each_other": ["O and carbonyl O of C₂H₄NO₂"], "bonds_to_the_centre": [{"donor": "O on N of C₂H₄NO₂", "B3LYP-D4_lengths_Å": [2.065], "ωB97M-V_bond_orders": [0.48]}, {"donor": "carbonyl O of C₂H₄NO₂", "B3LYP-D4_lengths_Å": [2.27], "ωB97M-V_bond_orders": [0.26]}, {"donor": "O", "B3LYP-D4_lengths_Å": [1.74, 1.74, 1.741], "ωB97M-V_bond_orders": [1.49, 1.49, 1.51]}], "ωB97M-V_charges_e": {"Mo": 1.82, "C₂H₄NO₂": -0.43, "O, on average": -0.8}, "the_ligands'_movable_protons_are_on": {"amide N": 1}, "most_positive_proton": {"on": "N", "ωB97M-V_charge_e": 0.364, "B3LYP-D4_bond_length_Å": 1.02}, "ωB97M-V_levels_eV": {"highest filled": -9.217, "lowest empty": 0.858}, "ωB97M-V_dipole_D": 15.19, "ωB97M-V_SMD_solvation_energy_kJ_per_mol": -340.7, "CCSD_T1_diagnostic": 0.0245, "B3LYP-D4_zero_point_energy_kJ_per_mol": 201.3, "symmetry_number": 1, "searched": {"relaxations by the learned potential": 352, "constitutions ranked by DFT": 64, "forms that DFT began to relax": 18}, "other_forms": [{"form": "[MoO₃(C₂H₄NO₂)(H₂O)]⁻", "spin": "singlet", "shape": "octahedral", "donors": {"carbonyl O of C₂H₄NO₂": 1, "O on N of C₂H₄NO₂": 1, "O": 3, "H₂O": 1}, "the_ligands'_movable_protons_are_on": {"amide N": 1}, "free_energy_above_it_with_no_outer_waters_kJ_per_mol": {"ωB97M-V": 14.8, "PBE0-D3(BJ)": 19.0, "r²SCAN-D4": 12.0, "LC-ωPBE-D3(BJ)": 18.4}}], "B3LYP-D4_harmonic_wavenumbers_cm⁻¹": "52 84 136 148 197 225 275 285 325 335 364 455 467 529 631 685 838 844 934 1000 1036 1040 1132 1320 1369 1415 1427 1565 1622 3049 3136 3162 3573", "B3LYP-D4_atoms_Å": "Mo 0.000 0.000 0.000; C 2.689 1.036 -3.458; C 1.938 0.478 -2.297; O 0.977 1.086 -1.737; N 2.259 -0.702 -1.799; O 1.539 -1.161 -0.740; H 3.134 1.999 -3.166; H 3.479 0.353 -3.798; H 1.983 1.223 -4.282; O 0.290 1.430 0.949; O -0.249 -1.276 1.158; O -1.512 0.156 -0.847; H 3.005 -1.309 -2.138", "forms_compared_with_outer_waters": {"about": "Each is from its own search, and as DFT left it. Their free energies are by ωB97M-V and the learned potential's vibrations, and are unsure by about 10 kJ/mol. ", "forms": [{"form": "[MoO₃(C₂H₄NO₂)]⁻", "spin": "singlet", "shape": "trigonal bipyramidal", "donors": {"carbonyl O of C₂H₄NO₂": 1, "O on N of C₂H₄NO₂": 1, "O": 3}, "the_ligands'_movable_protons_are_on": {"amide N": 1}, "free_energy_kJ_per_mol": 0}, {"form": "[MoO₃(C₂H₄NO₂)(H₂O)]⁻", "spin": "singlet", "shape": "octahedral", "donors": {"carbonyl O of C₂H₄NO₂": 1, "O on N of C₂H₄NO₂": 1, "O": 3, "H₂O": 1}, "the_ligands'_movable_protons_are_on": {"amide N": 1}, "free_energy_kJ_per_mol": 9}]}, "its_clusters_with_outer_waters": [{"hydrogen_bonds_given_to_the_outer_waters": 1, "hydrogen_bonds_taken_from_them": 7, "ωB97M-V_charge_on_them_e": -0.32, "B3LYP-D4_bonds_to_the_centre_Å": {"O on N of C₂H₄NO₂": [2.045], "carbonyl O of C₂H₄NO₂": [2.244], "O": [1.736, 1.742, 1.749]}, "ωB97M-V_chemical_potential_less_that_with_no_outer_waters_kJ_per_mol": -4.5}], "the_first_cluster's_B3LYP-D4_atoms_Å": "Mo 0.000 0.000 0.000; C 1.887 0.514 -4.031; C 1.361 0.089 -2.706; O 0.555 0.800 -2.022; N 1.703 -1.064 -2.180; O 1.161 -1.375 -0.971; H 2.390 1.486 -3.923; H 2.587 -0.225 -4.442; H 1.039 0.643 -4.722; O 0.731 1.432 0.669; O -0.050 -1.149 1.317; O -1.661 0.311 -0.399; H 2.392 -1.749 -2.531; O 3.675 0.857 0.004; H 2.763 1.055 0.278; H 3.760 -0.123 0.068; O 0.951 -4.117 -1.204; H 0.182 -4.187 -1.823; H 0.952 -3.167 -0.952; O -0.957 2.829 -3.003; H -0.574 3.285 -3.768; H -0.303 2.134 -2.756; O 2.173 -2.683 2.044; H 1.411 -2.098 1.836; H 1.829 -3.585 1.864; O -2.631 0.503 -2.979; H -2.380 0.392 -2.034; H -2.198 1.349 -3.215; O 3.389 -3.297 -2.211; H 3.915 -3.822 -2.833; H 2.607 -3.846 -1.970; O -1.352 -1.623 -4.151; H -0.508 -1.304 -4.503; H -1.781 -0.831 -3.735; O 0.883 -5.073 1.313; H 1.141 -6.001 1.415; H 0.903 -4.880 0.340; O -0.329 3.871 -0.374; H -0.588 3.623 -1.284; H 0.050 3.048 -0.002; O 4.105 -1.911 0.217; H 3.417 -2.230 0.851; H 3.928 -2.400 -0.612; O -1.229 -4.040 -2.857; H -1.259 -3.160 -3.309; H -1.275 -4.692 -3.572; O -1.449 -3.525 1.796; H -1.010 -2.665 1.619; H -0.723 -4.175 1.706"}], "run_times": ["a search by a learned potential (OrbMol-v2, with a cheap continuum), with single points by B3LYP-D4 in C-PCM water in PySCF, 3 runs (3 to 15 atoms): 18 to 77 s each on 8 vCPUs (AMD EPYC).", "relaxation of the likeliest forms by B3LYP-D4 in C-PCM water, in PySCF, 6 runs (3 to 10 atoms): 17 to 194 s each on 4 vCPUs (AMD EPYC).", "a search by a learned potential (OrbMol-v2, with a cheap continuum), with single points and forces by B3LYP-D4 in C-PCM water in PySCF, 2 runs (15 to 22 atoms): 166 to 546 s each on 8 vCPUs (AMD EPYC, Intel Xeon).", "a search by a learned potential (OrbMol-v2, with a cheap continuum and a closed-shell stand-in for the centre), with single points by B3LYP-D4 in C-PCM water in PySCF (15 atoms): 79 s on 8 vCPUs (AMD EPYC).", "a search by a learned potential (OrbMol-v2, with a cheap continuum and a closed-shell stand-in for the centre), with single points and forces by B3LYP-D4 in C-PCM water in PySCF, 2 runs (15 to 22 atoms): 181 to 659 s each on 8 vCPUs (AMD EPYC, Intel Xeon).", "vibrations by B3LYP-D4 in C-PCM water, in PySCF, 3 runs (3 to 10 atoms): 5 to 99 s each on 4 vCPUs (AMD EPYC).", "def2-TZVPD single points in PySCF, in four functionals in SMD water, and in ωB97M-V also in C-PCM and a vacuum, 8 runs (3 to 16 atoms): 11 to 487 s each on 4 vCPUs (AMD EPYC).", "a search for forms with more bound waters by a learned potential (OrbMol-v2, with a cheap continuum), with single points by B3LYP-D4 in C-PCM water in PySCF, 2 runs (12 to 19 atoms): 43 to 67 s each on 8 vCPUs (AMD EPYC).", "a search of outer waters by a learned potential (OrbMol-v2, with a cheap continuum), 8 runs (42 to 52 atoms): 609 to 1,048 s each on 32 vCPUs (AMD EPYC, Intel Xeon).", "relaxation with outer waters by B3LYP-D4 in C-PCM water, in PySCF, 13 runs (42 to 52 atoms): 311 to 2,063 s each on 16 vCPUs (AMD EPYC, Intel Xeon).", "a search of outer waters by a learned potential (OrbMol-v2, with a cheap continuum), with a closed-shell stand-in for the centre, 5 runs (42 to 52 atoms): 408 to 1,689 s each on 32 vCPUs (AMD EPYC, Intel Xeon).", "vibrations with outer waters by B3LYP-D4 in C-PCM water, in PySCF, 8 runs (42 to 49 atoms): 1,559 to 1,897 s each on 32 vCPUs (AMD EPYC, Intel Xeon).", "def2-TZVPD single points in PySCF, in three functionals in SMD water, 7 runs (42 to 49 atoms): 581 to 1,193 s each on 16 vCPUs (AMD EPYC).", "relaxation of the likeliest forms by B3LYP-D4 in C-PCM water, in PySCF, 2 runs (16 to 19 atoms): 353 to 399 s each on 8 vCPUs (AMD EPYC).", "vibrations by B3LYP-D4 in C-PCM water, in PySCF, 2 runs (13 to 16 atoms): 130 to 230 s each on 16 vCPUs (AMD EPYC).", "def2-TZVPD single points in PySCF, in three functionals in SMD water (52 atoms): 1,071 s on 32 vCPUs (AMD EPYC)."]}